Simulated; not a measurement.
{"formula": "Li2ZnGe", "space_group": "F-43m", "property": "relaxed structure and ground state", "method": {"name": "revPBE+D3", "program": "dft", "in_general": "The crystal is relaxed with density functional theory in a plane-wave PAW code, using revPBE+D3, with spin. That is revPBE, a GGA functional, with the D3(BJ) correction for dispersion forces. DFT starts from a learned potential's guess (PET-MAD or PET-OMat) where that lies near the starting structure, and from the starting structure too where the guess goes far. A few collinear magnetic orders are tried wherever a moment survives, and the relaxation keeps the starting symmetry unless such an order lowers it. All this is at 0 K, for perfectly ordered crystals, without zero-point energy, spin–orbit coupling or a Hubbard U."}, "values": {"volume_Å3_per_atom": 13.12, "density_g_per_cm3": 4.81, "formation_energy_eV_per_atom": -0.439, "band_gap_eV": 0.09, "least_direct_gap_eV": 1.12, "magnetic_order": "none"}, "structure": {"cell": {"a": 5.943}, "sites": [["Li", "4a", 0, 0, 0], ["Li", "4c", 0.25, 0.25, 0.25], ["Zn", "4b", 0.5, 0.5, 0.5], ["Ge", "4d", 0.75, 0.75, 0.75]], "relaxed_in": "revPBE+D3", "starting_structure": "a measured one from the Crystallography Open Database", "before_relaxation": {"space_group": "F-43m", "cell": {"a": 6.114}, "sites": [["Li", "4a", 0, 0, 0], ["Li", "4c", 0.25, 0.25, 0.25], ["Zn", "4b", 0.5, 0.5, 0.5], ["Ge", "4d", 0.75, 0.75, 0.75]]}}, "measured": ["Measured at an unlisted temperature: a = 6.114 Å (Solid State Sciences 8, 208, 2006; COD 1528672). The relaxed volume is 8.2% smaller."], "notes_on_the_results": {"notes": ["Relaxed Li₂ZnGe: space group F-43m, 4 atoms in the primitive cell, 13.12 Å³ per atom, 4.81 g/cm³", "Neighbours: Li1 has 4 Li at 2.57 Å, 4 Ge at 2.57 Å and 6 Zn at 2.97 Å. Li2 has 4 Zn at 2.57 Å, 4 Li at 2.57 Å and 6 Ge at 2.97 Å. Zn has 10 Li (4 at 2.57 and 6 at 2.97 Å) and 4 Ge at 2.57 Å. Ge has 4 Zn at 2.57 Å and 10 Li (4 at 2.57 and 6 at 2.97 Å).", "Formation energy: −0.439 eV per atom, from bcc Li (space group Im-3m), hcp Zn (space group P6_3/mmc) and Ge (space group Fd-3m).", "Magnetism: no moments survive from a start with parallel spins.", "Band gap (revPBE+D3): 0.09 eV, indirect, from Γ to X. The least direct gap is 1.12 eV, at Γ."]}, "run_times": {"this_calculation": ["revPBE+D3 single point, 4 runs (4 atoms): from 2 s (6×6×6 k-mesh, spin-polarised) to 3 s (9×9×9 k-mesh, light settings) on 4 vCPUs (AMD EPYC), summing to 10 s.", "revPBE+D3 relaxation, 2 runs (4 atoms): 3 s (9×9×9 k-mesh, 5 steps) and 5 s (16×16×16 k-mesh, 4 steps) on 4 vCPUs (AMD EPYC).", "revPBE+D3 single point with band energies, 2 runs (4 atoms, 1,024 k-points): 3 s (bands at 13 k-points) and 4 s (bands at 145 k-points) on 4 vCPUs (AMD EPYC).", "s-dftd3, D3 dispersion energies at several volumes (4 atoms): 1 s on 4 vCPUs (Intel Xeon).", "Together these used 1.7 vCPU-minutes."]}}